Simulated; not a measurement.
{"formula": "Pd4Pt2Ag", "space_group": "R-3m", "property": "plasma frequency and Fermi velocity", "method": {"name": "r²SCAN", "program": "The DFT code and BoltzTraP2 26.3.1", "known_error": "In our tests on 28 metals, its plasma frequencies missed the measured ones by 13% in the median and were mostly too high, most of all in the magnets Fe and FeSn, at 1.7 and 2.6 times the measured."}, "notes": ["BoltzTraP2 interpolated the bands from 4296 irreducible k-points. The sums over the Fermi surface are at 300 K, without spin–orbit coupling. The plasma frequency is Drude's, unscreened. All electrons are taken to have one mean free path λ, which isn't calculated. Correlations that make electrons heavier are left out.", "These are the figures of the magnetic order that is given, and can change much with that order."], "caution": "The crystal's structure or ground state is in some doubt; see the notes after the results.", "values": {"plasma_frequency_eV": 6.3, "rms_fermi_velocity_1e5_m_per_s": 4.11, "resistivity_times_mean_free_path_1e-16_ohm_m2": 6.87, "lowest_plasma_frequency_eV": 5.0, "highest_plasma_frequency_eV": 6.85, "resistivity_times_mean_free_path_along_best_axis_1e-16_ohm_m2": 5.49, "resistivity_times_mean_free_path_along_worst_axis_1e-16_ohm_m2": 13.9, "spin_polarisation_of_current_percent": 6}, "structure": {"cell": {"a": 2.774, "c": 48.192}, "sites": [["Pd", "6c", 0, 0, 0.1435], ["Pd", "6c", 0, 0, 0.2847], ["Pt", "6c", 0, 0, 0.4295], ["Ag", "3a", 0, 0, 0]], "relaxed_in": "r²SCAN", "starting_structure": "a calculated one from the Alexandria database"}, "ground_state": {"method": "r²SCAN", "program": "dft", "energy_above_hull_meV_per_atom": 22, "magnetic_order": "ferromagnetic", "kind_of_order_is_decided_in_this_method": false}, "notes_on_the_results": {"notes": ["The plasma frequency is 6.85 eV in the ab plane and 5.00 along c, with a root mean square of 6.30.", "The resistivity times λ is 5.49 × 10⁻¹⁶ Ω m² in the ab plane and 13.9 along c, with a harmonic mean of 6.87.", "The mean plasma frequency is 4.59 eV for the majority spin and 4.31 eV for the minority spin, which add in squares. In these sums the two spins have 0.47 and 0.91 states per eV and atom, with root-mean-square velocities of 5.15 and 3.45 × 10⁵ m/s. With one relaxation time, the current's spin polarisation is 6%, in favour of the majority spin.", "The remaining notes are on the crystal's structure and ground state.", "The magnetic order is undecided, since the lowest states are too close to rank with confidence. DFT often gives a metal weak moments that the real one lacks, so this one's may not be real.", "Spin–orbit coupling takes the ground state's largest spin moment from 0.46 to 0.21 μB."]}, "run_times": {"this_property": ["r²SCAN single point with band energies, 21 runs (7 atoms, 1,058 k-points, spin-polarised): from 14 s (bands at 80 k-points) to 30 s (bands at 477 k-points) on 16 vCPUs (AMD EPYC), summing to 9.1 min.", "BoltzTraP2, band interpolation and Boltzmann transport, 4 runs (7 atoms): from 49 s (32 bands, 80 irreducible k-points) to 85 s (33 bands, 1,500 irreducible k-points) on 4 vCPUs (Intel Xeon), summing to 4.3 min.", "BoltzTraP2, band interpolation and Boltzmann transport (7 atoms, 33 bands, 4,296 irreducible k-points): 2.8 min on 32 vCPUs (AMD EPYC).", "Together these used 4.2 vCPU-hours."]}}